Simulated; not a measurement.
{"material": "amorphous SiO₂/largely crystalline HfO₂ with an oxide layer of 50% Al and 50% Ce, at 10.9×10¹⁴ cations/cm²", "family": "thinner and thicker dipole layers between amorphous silica and largely crystalline hafnia", "design": {"dopant": "Al", "codopant": "Ce", "share": 50, "cations": 12}, "added_cations_1e14_per_cm2": {"Al": 5.44, "Ce": 5.44}, "method": "Learned potentials made this structure. NEP89 quenched the two films, and PET-MAD relaxed them, and then, with every mass set to 25 u, melted the middle of the stack at 5000 K, held it at 3200 K for 4.5 ps, cooled it to 1400 K in 9 ps and then to 100 K, and relaxed it. r²SCAN at 500 eV (PAW, Γ point, dipole correction) then relaxed it for up to 12 steps, towards 0.12 eV/Å. Atoms tagged 0 stayed where the potentials put them, and those tagged 2 moved as one body. The undoped stacks' and crystalline oxides' values were calculated beforehand in the DFT code, with the same PAW files. A threshold shift is the vacuum step of a blank, which is the same stack with a layer of HfO₂, less this stack's. The blank's layer has as many cations as this one. What HSE06 adds to the blank is taken from a blank with eight. No cell was tested for whether bonds still join the silica to the hafnia.", "check_against_measurements": "At this dose the method failed its check. With La, Al and Y, mean shifts from the blank were 0.37 V off, where predicting no shift gives 0.29, though the three came out in the measured order. From the stack with no layer, which wasn't the check's zero, they were 0.20 V off. The measured values were interpolated or scaled from other doses, and the other elements and quantities are unchecked at this one. Measured with Al alone, in other stacks: +40 mV for each 10¹⁴/cm² (Suarez-Segovia et al., IEEE Electron Device Letters), and +0.12 V for 0.56 nm of its oxide (Zheng et al., IEEE Transactions on Electron Devices, 2022). No measured shift was compared for Ce.", "limits": "There is no silicon channel, gate metal or fixed charge, and the layer was put at the interface by hand. The potentials have no explicit long-range electrostatics. PET-MAD's energies favour large dipoles more than r²SCAN's do, so it probably exaggerates differences between layers. The slab's free faces can set its gap. The melt's height is fixed by an assumed volume for each oxide, which the added thickness mostly repeats.", "note": "This is one small glass. Its step scatters from glass to glass by 0.6 to 1.2 V, depending on the layer, so only the mean of many is a prediction. A state's shares are as the DFT code divides it among the atoms, and another division would give other shares.", "zero_of_the_shifts": "The blank only adds HfO₂ to HfO₂, which should shift nothing, yet its vacuum step lies 0.41 ± 0.05 V from that of the stack with no layer, for an unknown cause. So the zero of these shifts is unsure by about that much, and those from the blank were mostly more negative than the measured ones.", "threshold_shift_of_all_cells_V": {"mean": -0.475, "standard_error": 0.065, "cells": 122, "mean_from_the_stack_with_no_layer": -0.058}, "r2SCAN": {"vacuum_step_hafnia_less_silica_eV": -0.062, "slab_gap_eV": 0.835, "highest_filled_state_shares": {"O": 0.93, "Si": 0.0, "Hf": 0.04, "Al": 0.01, "Ce": 0.02}, "lowest_empty_state_shares": {"O": 0.03, "Si": 0.0, "Hf": 0.0, "Al": 0.0, "Ce": 0.97}, "threshold_shift_V": -0.949, "largest_force_left_eV_per_angstrom": 0.09, "dopants": {"Al": {"effective_coordination_number": 4.32, "oxygen_bond_angstrom": 1.807, "share_of_its_oxygens_on_Si": 0.35, "share_of_its_oxygens_on_Hf": 0.65}, "Ce": {"effective_coordination_number": 5.23, "oxygen_bond_angstrom": 2.254, "share_of_its_oxygens_on_Si": 0.26, "share_of_its_oxygens_on_Hf": 0.67}}, "Si_O_Si_bridges": 40, "oxygens_on_one_Si": 16, "O_O_bonds": 0}, "structure_from_the_learned_potentials": {"cell_angstrom": [10.5, 10.5, 30.0], "elements": "O O Si O O O O O O Si Si O Si Si Si O O O Si O O O Si O O O Si Si O O Si O O O Si O Si O O Si O O O O O Si O Si O Si Si O O Si Si Si O O O O O Si O O O O Si Si O O O O Hf O O Hf Hf O O Hf O O O Hf O O O O O O O O O Hf O O O Hf Hf O O Hf O Hf O O Hf O Hf O Hf O O O Hf O Hf Hf O O O O O Hf Hf O Hf Hf Hf Hf O O O O O O Hf O O O O Hf O O Al Ce O O O O Ce Al O O O Ce O O Al O Al O Ce O O O O Al O O Ce O O Al Ce O O", "tags": "011110111000001011111011111000010110111000100010011000110110111011010101211221211111222112112222112221111222212121111222221121121111112211222222111111111111111111111111111111111", "positions_angstrom": [[4.499, 5.243, 7.948], [2.115, 2.755, 9.478], [6.74, 6.64, 11.21], [6.288, 7.709, 12.343], [1.078, 10.288, 10.606], [5.368, 9.921, 7.778], [3.415, 9.924, 12.119], [7.908, 2.125, 11.035], [0.119, 7.488, 8.931], [0.792, 3.009, 8.599], [7.914, 2.068, 6.324], [8.447, 5.785, 8.458], [2.76, 0.124, 5.584], [0.438, 2.083, 5.814], [9.362, 6.566, 9.586], [2.792, 8.955, 5.17], [7.146, 4.765, 19.157], [10.398, 9.173, 12.662], [1.292, 6.872, 9.991], [8.141, 7.155, 10.495], [7.224, 7.362, 20.133], [0.823, 3.657, 5.429], [2.456, 9.473, 10.86], [6.306, 0.681, 9.742], [9.604, 7.836, 15.477], [4.099, 1.767, 10.823], [3.167, 3.04, 10.665], [3.788, 9.513, 7.972], [1.086, 4.467, 7.88], [6.609, 2.054, 5.319], [2.963, 7.455, 6.001], [2.681, 6.209, 9.508], [4.731, 3.863, 5.694], [4.172, 4.264, 10.336], [4.218, 5.617, 9.492], [4.02, 1.155, 5.165], [8.332, 4.73, 12.948], [1.874, 7.94, 11.094], [8.742, 10.152, 10.826], [8.201, 5.135, 7.001], [9.337, 1.757, 5.571], [6.716, 5.608, 6.432], [4.231, 4.558, 13.652], [8.079, 3.522, 7.028], [2.84, 0.066, 7.203], [6.01, 0.874, 8.194], [5.457, 6.478, 10.164], [5.057, 2.26, 5.852], [9.622, 5.495, 6.23], [9.461, 2.627, 11.14], [7.426, 0.598, 10.899], [3.342, 8.028, 7.478], [1.396, 0.926, 5.124], [5.08, 5.308, 6.419], [1.168, 2.126, 14.96], [2.625, 4.307, 13.362], [7.493, 1.018, 7.515], [8.012, 9.503, 14.161], [7.089, 5.248, 11.981], [1.676, 6.366, 6.018], [9.408, 3.95, 12.015], [8.9, 9.314, 15.498], [10.034, 2.928, 9.628], [4.261, 6.503, 5.621], [3.413, 9.528, 9.554], [0.061, 5.92, 10.61], [0.707, 5.04, 6.368], [10.244, 10.342, 11.572], [0.707, 1.94, 7.396], [4.61, 1.349, 13.669], [5.08, 1.998, 7.465], [6.384, 0.054, 12.08], [9.011, 4.72, 23.337], [5.575, 10.326, 21.26], [4.372, 5.449, 18.949], [3.759, 2.133, 24.443], [7.259, 2.134, 24.445], [10.153, 2.545, 14.727], [5.508, 6.082, 24.818], [3.471, 10.386, 14.488], [2.088, 2.145, 21.102], [5.564, 5.037, 21.184], [9.011, 10.452, 21.244], [8.671, 3.478, 18.593], [0.255, 8.857, 23.061], [9.012, 3.278, 24.867], [3.759, 8.856, 23.058], [4.63, 7.904, 20.642], [2.196, 9.382, 17.62], [3.763, 6.134, 22.859], [8.182, 6.946, 17.588], [9.874, 9.741, 18.407], [7.253, 8.855, 23.06], [9.004, 9.969, 23.344], [7.257, 6.136, 22.859], [9.004, 0.834, 24.817], [5.956, 5.965, 15.16], [1.06, 8.958, 19.376], [5.507, 9.972, 23.347], [7.263, 3.606, 23.051], [2.008, 3.275, 24.861], [0.39, 1.242, 20.816], [1.394, 1.678, 16.555], [3.731, 6.256, 20.718], [0.638, 7.227, 17.906], [0.259, 6.136, 22.858], [5.512, 4.722, 23.336], [5.508, 0.837, 24.824], [0.256, 7.379, 24.447], [5.539, 2.389, 20.919], [3.757, 7.38, 24.447], [10.176, 4.824, 18.565], [9.003, 8.524, 24.872], [7.092, 1.887, 15.715], [9.813, 6.049, 16.818], [1.637, 10.01, 21.062], [2.061, 7.657, 16.519], [0.257, 2.133, 24.441], [2.007, 6.08, 24.814], [3.761, 3.604, 23.049], [2.007, 0.834, 24.814], [0.255, 0.885, 22.858], [3.821, 6.822, 16.36], [8.338, 8.456, 18.905], [7.254, 7.38, 24.448], [2.079, 4.963, 21.227], [5.387, 3.669, 19.284], [2.007, 9.967, 23.342], [7.371, 1.043, 20.724], [3.891, 1.28, 20.809], [1.052, 0.872, 18.873], [7.045, 10.075, 19.309], [9.158, 2.301, 20.212], [2.058, 7.31, 20.087], [3.765, 0.885, 22.86], [2.007, 8.523, 24.87], [2.885, 0.915, 17.838], [6.863, 2.143, 18.785], [7.254, 0.886, 22.861], [0.259, 3.605, 23.047], [5.504, 8.527, 24.876], [2.011, 4.719, 23.336], [9.008, 6.082, 24.816], [5.51, 3.28, 24.862], [4.667, 0.747, 12.041], [6.454, 0.507, 17.231], [9.167, 5.985, 13.52], [2.354, 3.449, 12.012], [2.177, 5.866, 13.191], [2.088, 3.467, 14.639], [4.406, 6.882, 14.183], [6.592, 9.179, 13.287], [5.453, 3.909, 17.037], [7.723, 3.74, 14.092], [5.131, 9.052, 14.276], [0.382, 7.243, 13.6], [10.233, 1.437, 11.92], [9.926, 7.89, 20.136], [8.694, 2.811, 15.606], [9.161, 1.948, 17.304], [10.391, 0.658, 17.341], [3.751, 2.42, 18.91], [0.315, 5.917, 20.456], [7.818, 9.451, 16.758], [4.151, 0.589, 16.286], [2.417, 8.469, 14.666], [4.124, 10.442, 19.221], [7.234, 5.802, 20.904], [8.868, 5.062, 21.212], [0.946, 6.184, 15.56], [5.85, 6.434, 17.517], [8.661, 4.333, 16.569], [5.646, 8.404, 18.088], [5.378, 9.181, 19.782], [5.629, 3.5, 15.046], [10.061, 10.376, 15.775], [1.82, 0.898, 14.146]]}, "structure_after_r2SCAN": {"cell_angstrom": [10.5, 10.5, 30.0], "elements": "O O Si O O O O O O Si Si O Si Si Si O O O Si O O O Si O O O Si Si O O Si O O O Si O Si O O Si O O O O O Si O Si O Si Si O O Si Si Si O O O O O Si O O O O Si Si O O O O Hf O O Hf Hf O O Hf O O O Hf O O O O O O O O O Hf O O O Hf Hf O O Hf O Hf O O Hf O Hf O Hf O O O Hf O Hf Hf O O O O O Hf Hf O Hf Hf Hf Hf O O O O O O Hf O O O O Hf O O Al Ce O O O O Ce Al O O O Ce O O Al O Al O Ce O O O O Al O O Ce O O Al Ce O O", "tags": "011110111000001011111011111000010110111000100010011000110110111011010101211221211111222112112222112221111222212121111222221121121111112211222222111111111111111111111111111111111", "positions_angstrom": [[4.499, 5.243, 7.948], [2.118, 2.749, 9.455], [6.614, 6.735, 11.118], [6.129, 7.776, 12.254], [0.954, 10.353, 10.515], [5.368, 9.921, 7.778], [3.235, 10.06, 12.078], [7.824, 2.207, 11.023], [0.035, 7.564, 8.904], [0.792, 3.009, 8.599], [7.914, 2.068, 6.324], [8.447, 5.785, 8.458], [2.76, 0.124, 5.584], [0.438, 2.083, 5.814], [9.287, 6.641, 9.569], [2.792, 8.955, 5.17], [6.648, 4.918, 19.021], [10.305, 9.299, 12.629], [1.208, 6.952, 9.96], [8.042, 7.245, 10.435], [6.754, 7.473, 19.964], [0.823, 3.657, 5.429], [2.341, 9.556, 10.799], [6.239, 0.733, 9.742], [9.332, 8.0, 15.451], [4.1, 1.93, 10.859], [3.102, 3.142, 10.665], [3.788, 9.513, 7.972], [1.086, 4.467, 7.88], [6.609, 2.054, 5.319], [2.963, 7.455, 6.001], [2.585, 6.3, 9.425], [4.731, 3.863, 5.694], [4.045, 4.418, 10.373], [4.126, 5.709, 9.444], [4.02, 1.155, 5.165], [8.129, 4.798, 12.84], [1.789, 8.021, 11.055], [8.632, 10.242, 10.829], [8.201, 5.135, 7.001], [9.337, 1.757, 5.571], [6.716, 5.608, 6.432], [3.964, 4.675, 13.613], [8.079, 3.522, 7.028], [2.84, 0.066, 7.203], [6.01, 0.874, 8.194], [5.353, 6.613, 10.056], [5.057, 2.26, 5.852], [9.622, 5.495, 6.23], [9.38, 2.715, 11.104], [7.317, 0.685, 10.928], [3.342, 8.028, 7.478], [1.396, 0.926, 5.124], [5.08, 5.308, 6.419], [0.841, 2.238, 14.873], [2.37, 4.398, 13.302], [7.493, 1.018, 7.515], [7.77, 9.554, 14.05], [6.93, 5.302, 11.822], [1.676, 6.366, 6.018], [9.28, 4.056, 11.958], [8.58, 9.453, 15.434], [10.008, 2.981, 9.608], [4.261, 6.503, 5.621], [3.363, 9.579, 9.541], [-0.02, 6.019, 10.613], [0.707, 5.04, 6.368], [10.148, 10.445, 11.523], [0.707, 1.94, 7.396], [4.364, 1.422, 13.693], [5.08, 1.998, 7.465], [6.228, 0.161, 12.082], [8.503, 4.862, 23.229], [5.095, 10.46, 21.144], [3.893, 5.577, 18.839], [3.251, 2.275, 24.335], [6.751, 2.276, 24.337], [9.834, 2.685, 14.632], [5.0, 6.224, 24.71], [3.158, 10.477, 14.416], [1.604, 2.309, 20.993], [5.079, 5.175, 21.067], [8.503, 10.576, 21.113], [8.193, 3.626, 18.512], [-0.253, 8.998, 22.953], [8.504, 3.42, 24.759], [3.251, 8.998, 22.95], [4.2, 8.008, 20.487], [1.755, 9.483, 17.52], [3.255, 6.276, 22.751], [7.791, 7.121, 17.499], [9.455, 9.878, 18.275], [6.745, 8.996, 22.952], [8.496, 10.11, 23.236], [6.749, 6.278, 22.751], [8.497, 0.976, 24.709], [5.629, 6.092, 15.158], [0.625, 9.096, 19.3], [4.999, 10.114, 23.239], [6.756, 3.748, 22.943], [1.5, 3.417, 24.752], [-0.076, 1.402, 20.724], [1.021, 1.82, 16.466], [3.25, 6.392, 20.627], [0.247, 7.293, 17.846], [-0.248, 6.278, 22.75], [5.004, 4.864, 23.228], [5.0, 0.979, 24.716], [-0.252, 7.521, 24.339], [5.05, 2.53, 20.822], [3.25, 7.522, 24.339], [9.696, 4.947, 18.463], [8.495, 8.666, 24.764], [6.761, 2.002, 15.647], [9.398, 6.172, 16.747], [1.161, 10.167, 20.97], [1.682, 7.742, 16.485], [-0.25, 2.274, 24.333], [1.499, 6.222, 24.706], [3.254, 3.746, 22.941], [1.499, 0.975, 24.706], [-0.253, 1.027, 22.75], [3.455, 6.916, 16.295], [7.913, 8.64, 18.839], [6.746, 7.522, 24.34], [1.588, 5.108, 21.11], [4.895, 3.792, 19.19], [1.499, 10.109, 23.234], [6.895, 1.195, 20.644], [3.402, 1.413, 20.724], [0.629, 1.004, 18.778], [6.587, 10.233, 19.204], [8.68, 2.455, 20.12], [1.602, 7.471, 20.027], [3.257, 1.027, 22.752], [1.499, 8.665, 24.762], [2.454, 1.024, 17.75], [6.399, 2.268, 18.669], [6.747, 1.028, 22.753], [-0.248, 3.747, 22.939], [4.996, 8.669, 24.768], [1.503, 4.861, 23.228], [8.5, 6.224, 24.708], [5.002, 3.422, 24.754], [4.525, 0.852, 12.071], [6.012, 0.617, 17.14], [8.861, 6.088, 13.469], [2.18, 3.531, 11.947], [1.907, 5.952, 13.142], [1.783, 3.562, 14.551], [4.058, 6.989, 14.162], [6.341, 9.224, 13.216], [5.037, 3.994, 16.965], [7.475, 3.811, 13.953], [4.851, 9.116, 14.172], [0.096, 7.328, 13.548], [10.163, 1.534, 11.885], [9.474, 8.062, 20.038], [8.379, 2.919, 15.536], [8.809, 2.133, 17.227], [10.001, 0.815, 17.268], [3.301, 2.529, 18.8], [-0.171, 6.062, 20.369], [7.426, 9.618, 16.629], [3.771, 0.627, 16.241], [2.12, 8.54, 14.618], [3.628, 10.55, 19.145], [6.736, 5.951, 20.826], [8.353, 5.194, 21.085], [0.578, 6.284, 15.489], [5.474, 6.587, 17.541], [8.179, 4.473, 16.446], [5.215, 8.618, 17.951], [4.905, 9.332, 19.675], [5.432, 3.707, 14.999], [9.684, 10.572, 15.691], [1.517, 0.992, 14.091]]}, "run_times": ["melt and quench of 2 cells with the learned potential PET-MAD, 64 runs (177 atoms): 2,208 to 4,843 s each on 4 vCPUs (AMD EPYC, Intel Xeon).", "r²SCAN relaxation, 127 runs (177 atoms): 506 to 12,526 s each on 16 vCPUs (AMD EPYC, Intel Xeon).", "HSE06 single point, 4 runs (177 atoms): 598 to 713 s each on 16 vCPUs (AMD EPYC).", "r²SCAN relaxation, with no result as it passed its time limit: 21,604 s on 16 vCPUs (AMD EPYC)."]}